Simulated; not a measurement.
{"formula": "EuBe13", "space_group": "Fm-3c", "property": "phonon-limited electrical resistivity", "method": {"name": "Harmonic phonons and their coupling to each spin's electrons by linear response in PBEsol, without spin–orbit coupling, and then the Boltzmann equation with the spins held in the ground state's order, whose result our own script scales to the converged plasma energies", "program": "dft", "known_error": "It leaves out magnons and disorder of the spins, and in our tests it gave 0.24 to 0.79 times the measured resistivities of seven magnets that are ordered at 300 K, and Fe's current a polarisation of 21%, against 77% measured in a film (arXiv:2412.20531), but no crystal in those tests has f electrons among its bands."}, "notes": ["The mesh of phonons stands for a supercell 14 Å wide.", "The current is shared between the spins by Ziman's formula, as if only phonons scattered, and no collision flipped a spin.", "Magnons and disorder of the spins are left out. They add to the resistivity and mix the two spins' currents, the more so the nearer the ordering temperature is, which isn't calculated here. PBEsol treats the f electrons of Eu as ordinary band electrons, which is wrong where they are nearly localised.", "A magnet's phonons are interpolated plainly, with no correction from the mesh for the Fermi surface, which can put λ a fifth or more off.", "These numbers are for spins that are held in order, which can itself make directions differ. If the real crystal orders only below 300 K, or not at all, then at 300 K its current isn't polarised, and any disordered moments may scatter more than the phonons do.", "It's in PBEsol since we don't run r²SCAN's linear response on magnets.", "The remaining notes are on the crystal's structure and ground state.", "r²SCAN puts Eu's filled 4f levels too high, which narrows the gap of a compound of divalent Eu or closes it, and its volume can be 5% too small. It also binds trivalent Eu too weakly, by about 0.6 eV for each Eu atom beyond its usual error, in our test against measurement.", "r²SCAN can choose the wrong magnetic order in a metal."], "caution": "Some of these results are doubtful; see the notes after them.", "values": {"resistivity_300K_microohm_cm": 18, "current_weighted_mean_free_path_300K_nm": 17, "currents_spin_polarisation_towards_the_majority_percent": -2, "carriers_by_spin": {"majority": {"plasma_energy_eV": 1.9, "states_at_fermi_level_per_eV_per_atom": 0.15, "electron_phonon_coupling_lambda": 0.15, "transport_electron_phonon_coupling": 0.17}, "minority": {"plasma_energy_eV": 2.2, "states_at_fermi_level_per_eV_per_atom": 0.061, "electron_phonon_coupling_lambda": 0.23, "transport_electron_phonon_coupling": 0.23}}}, "structure": {"cell": {"a": 10.291}, "sites": [["Eu", "8a", 0.25, 0.25, 0.25], ["Be", "8b", 0, 0, 0], ["Be", "96i", 0, 0.1125, 0.1761]], "relaxed_in": "r²SCAN", "starting_structure": "a calculated one from the Materials Project"}, "ground_state": {"method": "r²SCAN", "program": "dft", "energy_above_hull_meV_per_atom": 0, "magnetic_order": "ferromagnetic"}, "notes_on_the_results": {"notes": ["The values aren't for the structure given, but for the one to which it relaxes again in PBEsol, where its volume is 2.1% smaller. The moments within its atoms' spheres are 1% below the ground state's, and its net moment is 6.90 μB per formula unit, against the ground state's 7.03.", "Any mean free path isn't scaled to the converged plasma energies, and its convergence wasn't checked. With an eighth of the points on the mesh for the Fermi surface, the resistivity differs by 12%. For a spin that carries much of the current, the density of states on the mesh for the Fermi surface is 7% above the converged one, so λ is probably about as much too high. The phonons' own mesh wasn't refined."]}, "run_times": {"this_property": ["PBEsol single point (28 atoms, 4×4×4 k-mesh, spin-polarised): 12 s on 4 vCPUs (Intel Xeon).", "PBEsol single point (28 atoms, 7×7×7 k-mesh, spin-polarised): 9 s on 16 vCPUs (Intel Xeon).", "PBEsol relaxation (28 atoms, 5×5×5 k-mesh, spin-polarised, 6 steps): 8 s on 16 vCPUs (Intel Xeon).", "PBEsol DFPT electron–phonon coupling with its ground state and Boltzmann resistivity (28 atoms, 4×4×4 k-mesh, 2×2×2 q-mesh, 12×12×12 fine k- and q-mesh, spin-polarised): 25 min on 60 vCPUs (Intel Xeon).", "Together these used 25 vCPU-hours."]}}